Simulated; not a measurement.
{"formula": "V2O3(OH)", "space_group": "Pm", "property": "magnetocrystalline anisotropy and orbital moments", "method": {"name": "r²SCAN with spin–orbit coupling, by second variation with a local stand-in for r²SCAN's exchange–correlation kernel in the spins' response", "program": "dft", "known_error": "On insulators with first-row d³ or high-spin d⁵ ions in our tests, it missed the measured anisotropy by up to 0.35 meV per magnetic atom."}, "notes": ["These values belong to the calculated collinear order, which may well not be the real one, and another order would have others.", "The finest k-mesh has 5,488 points, with 48 empty bands and a smearing of 0.1 eV.", "An element's sites are numbered as they come in the structure.", "The remaining notes are on the crystal's structure and ground state.", "In our tests on oxides, the gap in r²SCAN with a U missed measured ones by 0.5 eV on average, and was about as often too wide as too narrow.", "r²SCAN+U can choose the wrong magnetic order, or give one to a crystal that really has none."], "caution": "Some of these results are doubtful; see the notes after them.", "values": {"anisotropy_constant_MJ_per_m3": null}, "structure": {"cell": {"a": 4.486, "b": 2.977, "c": 4.771, "beta": 93.34}, "sites": [["V", "1a", 0, 0, 0], ["V", "1b", 0.4653, 0.5, 0.5359], ["O", "1a", 0.2386, 0, 0.7129], ["O", "1a", 0.7104, 0, 0.3669], ["O", "1b", 0.183, 0.5, 0.2125], ["O", "1b", 0.7548, 0.5, 0.8573], ["H", "1a", 0.8955, 0, 0.4866]], "relaxed_in": "r²SCAN+U (U = 1 eV on V)", "starting_structure": "a calculated one from the Materials Project"}, "ground_state": {"method": "r²SCAN+U", "program": "dft", "energy_above_hull_meV_per_atom": 30, "magnetic_order": "ferromagnetic"}, "notes_on_the_results": {"notes": ["None of the figures below is given as a value, since r²SCAN loses the gap that the crystal has in its ground state.", "Spin–orbit coupling is added to the collinear state by second variation. In r²SCAN the spin moments within atomic spheres are V1 1.00, V2 1.39, O1 −0.08, O3 −0.06, O4 −0.06 μB. This calculation leaves out the U, so its moments and gap differ from the ground state's. The net spin moment gives μ₀M = 0.55 T.", "The easiest direction comes out as b. Spins along [1 0 0.91] cost 0.0178 meV per magnetic atom more, and along [1 0 −0.98], the hardest, 0.0726. The barrier between the first two is K = 0.090 MJ/m³, to within about 0.008 from the k-points and their smearing.", "Orbital moments within atomic spheres, in second variation, with the spins along b and then along [1 0 0.91], and positive where parallel to the atom's spin: V1 −0.023 and −0.020; V2 −0.032 and −0.035 μB.", "The remaining notes are on the crystal's structure and ground state.", "Another structure of this formula, one built by analogy in space group Pmc2_1, lies 27 meV per atom below the crystal.", "The gap depends on the magnetic order: on the k-points of the final runs in r²SCAN+U, an order with opposed spins at +16.7 meV per V has a gap about 0.4 eV wider than the given order's."]}, "run_times": {"this_property": ["r²SCAN single point with force-theorem magnetic anisotropy (7 atoms, 216 k-points, spin-polarised): 59 s on 4 vCPUs (Intel Xeon).", "r²SCAN single point with force-theorem magnetic anisotropy, 2 runs (7 atoms, 686 k-points, spin-polarised): 36 s and 2.2 min (5,488-point k-mesh for the non-self-consistent bands) on 16 vCPUs (Intel Xeon).", "pymatgen, Ewald sums of magnetic dipoles: 1 s on 4 vCPUs (Intel Xeon).", "Together these used 49 vCPU-minutes."]}}